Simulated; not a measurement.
{"formula": "Ni2MnS4", "space_group": "Imma", "property": "magnetic moments under pressure", "method": {"name": "r²SCAN, from cells of slightly less and more volume with the shape and atoms relaxed, at 0 K", "program": "dft", "known_error": "In our tests of r²SCAN on three strongly magnetic metals, the net moment's fall with pressure was within 12% of the measured one in two of them, but three times too small in YFe₂, and in 29 crystals whose d ln m/d ln V was 1 or more, another meta-GGA found no magnetic order in half, and typically differed by a factor of two in the rest."}, "notes": ["The remaining notes are on the crystal's structure and ground state.", "Without a U, r²SCAN can turn an insulating sulfide or selenide with moments into a metal, as r²SCAN did GaV₄S₈ in our tests, though most such metals had no gap in HSE06 either.", "r²SCAN can give a metal moments that are too large, or that the real one lacks, and can choose the wrong order."], "values": {"log_moment_slope_with_log_volume": 2.21, "hydrostatic_bulk_modulus_GPa": 81.9}, "structure": {"cell": {"a": 6.762, "b": 6.843, "c": 9.62}, "sites": [["Ni", "4a", 0, 0, 0], ["Ni", "4e", 0, 0.25, 0.6251], ["Mn", "4c", 0.25, 0.25, 0.25], ["S", "8h", 0, 0.0092, 0.2423], ["S", "8i", 0.2339, 0.25, 0.0038]], "relaxed_in": "r²SCAN", "starting_structure": "a calculated one from the Alexandria database"}, "ground_state": {"method": "r²SCAN", "program": "dft", "energy_above_hull_meV_per_atom": 16, "magnetic_order": "ferrimagnetic"}, "notes_on_the_results": {"notes": ["With 2% less and more volume (steps of 0.02 in ln V), and the shape and atoms relaxed, in the same magnetic order, the pressure changes by +1.69 and −1.59 GPa, which is a bulk modulus of 81.9 GPa. Each 1% of volume changes a by 0.37%, b by 0.29% and c by 0.34%.", "The integral of the spin density's size, which is 0.83 μB per atom, changes by −4.69% when squeezed and by +4.17% when stretched, so d ln m/d ln V is 2.21. The net moment changes by +0.013 and −0.007 μB per formula unit."]}, "run_times": {"this_property": ["r²SCAN relaxation in a fixed cell, 8 runs (14 atoms, 400 k-points, spin-polarised): from 19 s (1 step) to 2.3 min (4 steps) on 16 vCPUs, summing to 5.5 min."]}}